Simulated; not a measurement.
{"formula": "LuBi3O6", "space_group": "R-3", "property": "point defect", "of": {"defect": "Bi on Lu's site", "site": ["Lu", "3a", 0, 0, 0]}, "method": {"name": "r²SCAN supercell at one k-point, searched from several starting structures in PBEsol, relaxed in VASP, given its energies by single points in our DFT code, corrected for its size, and set against HSE06's band edges", "program": "VASP 6.6.1 for the supercells' structures, with our DFT code for their energies, our DFT code for the band edges and the permittivity, and pydefect 0.10.1 for the correction", "known_error": "This sort of defect wasn't checked systematically, but donors' levels deeper than 0.1 eV were 0.4 eV from measured ones on average, and anion vacancies' 0.6 eV; formation energies were 0.5 eV off for Schottky and Frenkel pairs, nearly all in halides, and a like calculation of neutral oxygen vacancies was 0.8 eV off. All those tests but the oxygen vacancies' had VASP's energies for the supercells, and not our DFT code's. The cells weren't relaxed again in our DFT code, which would usually change the energies only slightly. A capture's relaxation and emission peak are more sensitive to that."}, "notes": ["Charges from +2 to 0 were calculated, in a supercell of 60 atoms whose images lie 10.3 Å apart. There, at one mean-value k-point, away from Γ, VASP relaxed eleven defect structures with PBEsol, and then, with r²SCAN, the best at each charge that the defect held. A relaxation stops, often at its first step in the second functional, once it is predicted to gain under 4 meV more in the first or 8 meV in the second, and that gain is counted. One that runs out of steps may have up to 50 meV left. The size correction (after Kumagai and Oba) uses a static permittivity of 19 to 41 by axis. Of two sites it is on the one that is lowest at a charge of +2, by 0.22 eV in PBEsol. Its other charges were started only there, and on another site its levels may differ.", "Only the nearest neighbours are listed, so longer bonds may be left out. In such a compound of Bi, HSE06's gap may be too wide as well as too narrow, and the levels' depths err with it. The edges' error also passes into the formation energies of charged states, and of those with a shallow or localised carrier.", "The remaining notes are on the crystal's structure and ground state.", "With spin–orbit coupling a gap in r²SCAN is usually too narrow, so it needn't be nearer the real one than the gap without."], "caution": "Some of these results are doubtful; see the notes after them.", "structure": {"cell": {"a": 10.336, "c": 10.951}, "sites": [["Lu", "3a", 0, 0, 0], ["Lu", "3b", 0, 0, 0.5], ["Bi", "18f", 0.0494, 0.257, 0.2058], ["O", "18f", 0.021, 0.1737, 0.869], ["O", "18f", 0.0526, 0.202, 0.3921]], "relaxed_in": "r²SCAN", "starting_structure": "a calculated one from the Materials Project"}, "values": {"host_band_gap_eV": 3.45, "stable_charges": [2, 0], "further_charges_may_be_stable": true, "transition_levels": [{"charges": "+2/0", "above_valence_band_eV": 1.34, "below_conduction_band_eV": 2.12}], "formation_energy_with_fermi_level_at_valence_band_top_eV": {"+2": -2.2, "+1": -0.65, "0": 0.47}, "formation_energy_with_fermi_level_in_mid_gap_eV": 0.47, "growth_for_these_energies": {"favours_the_defect": "most", "chemical_potentials_from_elements_at_0_K_eV": {"Bi": 0.0, "Lu": -6.44}, "in_equilibrium_with": ["the phases into which the crystal would decompose, in its place", "solid Bi₂O₃ from the Materials Project", "solid Lu₂O₃ from the Materials Project"]}, "capture_of_a_carrier": {"charge_before": 2, "captures": "electron", "zero_phonon_line_eV": 1.9, "relaxation_energy_eV": 1.06, "mean_phonon_energy_meV": 60, "huang_rhys_factor": 17.8, "classical_barrier_to_nonradiative_capture_eV": 0.17, "emission_peak_if_radiative_eV": 0.84, "emission_width_at_300_K_eV": 0.65}}, "ground_state": {"method": "r²SCAN", "program": "our DFT code", "energy_above_hull_meV_per_atom": 67, "magnetic_order": "none"}, "notes_on_the_results": {"notes": ["Aligned by the mean electrostatic potential, HSE06's valence-band top lies 0.50 eV below r²SCAN's, and its conduction-band bottom 0.21 eV above r²SCAN's, whose gap is 2.75 eV with the supercell's settings. These values leave out spin–orbit coupling, which narrows the ground state's gap by 0.25 eV. Unless it is said below, a deep level stays put while those edges move, so its depth changes by that edge's shift.", "The formation energies and levels are from single points in our DFT code with r²SCAN, at the same k-point, on the structures that VASP relaxed: the perfect cell's and the defect's at charges of +2, +1 and 0. The elements' energies are our DFT code's too, as the chemical potentials are. The structures, the spins, the orbitals that decide which states count and the relaxation that follows a capture are VASP's. So are r²SCAN's own gap and band edges above, and the energy by which the perfect crystal traps a carrier, which therefore compares only roughly with the energies here.", "The level (+2/0) takes more than one electron at once (negative U), and there the charge +1 lies 0.21 eV higher.", "At a charge of +2, it has 6 O at 2.14 Å, where Lu had 6 O at 2.22 Å. At a charge of 0, it has 6 O at 2.37 Å, where Lu had 6 O at 2.22 Å.", "These energies put the crystal 67 meV per atom above its competing phases of other formulas, so it is taken as level with them, which narrows the chemical potentials' range or fixes them.", "At a charge of +2 the defect can capture an electron from the conduction-band bottom, which frees 1.90 eV. The atoms then move, by 2.0 amu^½ Å in mass-weighted distance, and give 1.06 eV to phonons, so the emission peaks at 0.84 eV. Of that relaxation, 0.31 eV is the correction for the cell's size, mostly for the ions' polarisation beyond it. The motion and its forces are only those within the cell. By the forces that set off that motion, the phonons' mean energy is 60 meV, and so the Huang–Rhys factor is 18. That makes the band 0.59 eV wide at half its height in the cold, and 0.65 eV at 300 K. The two states' parabolas cross 0.17 eV up, which is the classical barrier to capture without light. Any error in HSE06's gap passes into these energies. This capture is at the level (+2/+1), 1.55 eV above the valence-band top and 1.90 eV below the conduction-band bottom. That isn't among the levels above, since the state at a charge of +1 misses being stable by 0.21 eV where it comes nearest. In that state, with one unpaired electron and 89% of the atoms' spin on six O and one Bi, it has 6 O at 2.26 Å, where Lu had 6 O at 2.22 Å. Stiff modes rule the phonons' mean energy, so the Huang–Rhys factor is a lower bound. The electron is taken from its band's edge, though by this method it first traps itself in this crystal, by 0.48 eV, which would lower the zero-phonon line by as much. In our tests in GaN, this method's emission peaks were 0.15 to 0.9 eV too low.", "No run was made at a negative charge, since the search stops where PBEsol shows no level of the defect's own for more electrons, so such a state isn't ruled out.", "O₂ is taken as no richer than at 1000 K and 1 bar, and all else is at 0 K. With the Fermi level less than 1.10 eV above the valence-band top its energy is below zero, so it would form until it had pushed the Fermi level back. No growth is in equilibrium with so unstable a crystal. Its own atoms' chemical potentials are on average 0.07 eV higher than those that are used, and one element's may be many times that, which would shift the formation energies, but not the levels.", "The remaining notes are on the crystal's structure and ground state.", "Without spin–orbit coupling, a wide gap in r²SCAN of an oxide of Bi is typically within about 10% of the measured edge of absorption."]}, "run_times": {"this_property": ["Our DFT code, r²SCAN single point, 5 runs: from 15 s (20 atoms, 54 k-points) to 54 s (60 atoms, 1 k-point, charged cell) on 4 vCPUs, summing to 2.8 min.", "Our DFT code, HSE06 single point with band energies (20 atoms, 54 k-points, bands at 1 k-point): 2.3 min on 16 vCPUs (AMD EPYC).", "Our DFT code, r²SCAN single point with band energies (20 atoms, 54 k-points, bands at 4 k-points): 6 s on 4 vCPUs (AMD EPYC 9R45).", "Our DFT code, r²SCAN DFPT Γ-point phonons, permittivity and Born charges with their ground state (20 atoms, 54 k-points, further k-points of its own for the field's response): 3.7 min on 4 vCPUs (Intel Xeon 6975P-C).", "pydefect, finite-size charge corrections, 11 runs: 2 to 3 s each on 4 vCPUs (AMD EPYC), summing to 26 s.", "Its runs, timed or not, include those on the perfect crystal, and any on an element, but not those behind its hull of competing phases."]}}